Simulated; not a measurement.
{"formula": "K4Ce3PuSe8", "space_group": "R-3m", "property": "altermagnetism and spin splitting", "method": {"name": "r²SCAN+rVV10", "program": "dft", "known_error": "Its classing of a given order agreed with a second analysis for all 137 antiferromagnets in our tests, so it is as sure as the calculated order and structure."}, "notes": ["These values belong to the calculated collinear order, which may well not be the real one, and another order would have others.", "The values leave out spin–orbit coupling.", "The remaining notes are on the crystal's structure and ground state.", "r²SCAN leaves the 4f electron of trivalent Ce at the Fermi level, which can make an insulator a metal. A partly filled 4f shell has several states in r²SCAN, and a calculation can end in one that is up to 0.1 eV per atom above the lowest.", "A partly filled 5f shell has several states in r²SCAN, and a calculation can end in one that is up to 0.1 eV per atom above the lowest, with another gap and another ranking of the magnetic orders.", "The moments on plutonium are the spins alone, without the orbital moment, which opposes the spin and is usually as large or larger. The real moments on plutonium, and their order, may be quite different, or they may vanish. With five 5f electrons plutonium's real moment is about 1 μB at most, and with six it is zero, so a larger spin here doesn't mean a larger real moment.", "r²SCAN puts the filled 5f levels of plutonium too high and the empty ones too low, so the real gap may be much wider than r²SCAN's.", "r²SCAN+rVV10 can choose the wrong magnetic order, or give one to a crystal that really has none."], "caution": "The crystal's structure or ground state is in some doubt; see the notes after the results.", "structure": {"cell": {"a": 8.707, "c": 22.55}, "sites": [["K", "3a", 0, 0, 0], ["K", "9e", 0.5, 0, 0], ["Ce", "9d", 0.5, 0, 0.5], ["Pu", "3b", 0, 0, 0.5], ["Se", "6c", 0, 0, 0.2383], ["Se", "18h", 0.1651, 0.8349, 0.5707]], "relaxed_in": "r²SCAN+rVV10", "starting_structure": "a calculated one from the Alexandria database"}, "values": {"is_altermagnet": false, "largest_spin_moment_within_a_sphere_μB": 4.84}, "ground_state": {"method": "r²SCAN+rVV10", "program": "dft", "energy_above_hull_meV_per_atom": 1, "magnetic_order": "antiferromagnetic", "kind_of_order_is_decided_in_this_method": false}, "notes_on_the_results": {"notes": ["In the calculated order, Pu spins are opposed in 2/3 of the Pu–Pu pairs at 8.71 Å and in 1/3 at 9.04 Å. In the calculated order, Ce spins are opposed in 1/3 of the Ce–Ce pairs at 4.35 Å. The real crystal's pattern can be another.", "It isn't an altermagnet, since a translation takes one spin's atoms to the other's, which makes the two spins' bands the same at every k-point. None of the orders that were searched is one.", "The remaining notes are on the crystal's structure and ground state.", "The ground state's band edges weren't searched for again with spin–orbit coupling, so its gap with that may be too wide."]}}